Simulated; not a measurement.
{"formula": "Al2(SO4)(OH)3Cl·6H2O", "space_group": "C2/c", "property": "relaxed structure and formation energy", "method": {"name": "r²SCAN+rVV10", "program": "dft", "known_error": "On molecular and organic crystals with hydrogen in our tests, none with a Hubbard U, it put 14 formation energies 0.1 eV per atom below their measured enthalpies, and made volumes 5% too small, on average. Its competing phases and elements may have used any of our builds. Put on one zero, their energies agreed within 0.13 meV per atom in nine of ten, but about one magnetic run in fifty ended in another state."}, "notes": ["A learned potential took the relaxation's first steps, and DFT finished it. No distortion of lower symmetry was looked for, except any that an order of spins or orbitals brings, so the crystal may be unstable against one.", "The hull is built from a list of measured and predicted phases of these elements, in the same method. Most of those were relaxed by a learned potential and then loosely by DFT, which in a few left the potential's cell as it was.", "The formation energy leaves out zero-point energy, which matters with so much hydrogen.", "A label such as H1 counts that element's sites, in the structure's order.", "Our list of phases has no other structure of this formula, so none was compared.", "The gap in r²SCAN+rVV10 is typically 20 to 30% too narrow, by our tests."], "values": {"formation_energy_eV_per_atom": -1.508, "energy_above_hull_meV_per_atom": 0, "cohesive_energy_eV_per_atom": 4.13, "band_gap_eV": 6.19, "gap_is_direct": true, "least_direct_gap_eV": 6.19, "density_g_per_cm3": 2.02, "volume_Å3_per_atom": 8.85, "magnetic_order": "none", "dimensions_of_bonding": 1, "is_polar": false, "nearest_neighbours_Å": {"H–O": 0.96, "S–O": 1.48, "Al–O": 1.85, "H–Cl": 2.04}, "neighbours": {"Al": "6 O at 1.85 to 1.95 Å [AlO₆ octahedron, angles 78 to 99°]", "H1, H3 and H5": "1 O at 0.98 to 0.99 Å, facing 1 Cl at 2.04 to 2.22 Å (O–H···Cl 175 to 180°)", "H2": "1 O at 0.96 Å, facing 1 O at 1.99 Å (O–H···O 166°)", "H4, H6, H7 and H8": "1 O at 0.98 to 0.99 Å, facing 1 O at 1.61 to 1.72 Å (O–H···O 171 to 173°)", "S": "4 O (2 at 1.48 and 2 at 1.49 Å)", "Cl": "2 H at 2.04 Å (97° apart)", "O1 and O4": "1 H at 0.96 to 0.98 Å and 2 Al at 1.85 to 1.87 Å (Al–O–Al 102 to 140°)", "O2 and O3": "1 S at 1.48 to 1.49 Å", "O5, O6 and O7": "2 H at 0.98 to 0.99 Å (106 to 110° apart) and 1 Al at 1.90 to 1.95 Å"}, "shortest_distances_of_other_pairs_Å": {"Al–Al": 2.9}, "lowest_mixture_of_other_formulas": [{"formula": "Al(SO4)Cl·7H2O", "space_group": "P2_1/c", "share_of_atoms": 0.875, "formation_energy_eV_per_atom": -1.358}, {"formula": "AlO(OH)", "space_group": "Pnma", "share_of_atoms": 0.125, "formation_energy_eV_per_atom": -2.55, "structure_is_from": "the Materials Project"}], "energy_above_that_mixture_meV_per_atom": -1}, "structure": {"cell": {"a": 11.848, "b": 15.985, "c": 7.348, "beta": 125.54}, "sites": [["Al", "8f", 0.1809, 0.1712, 0.3979], ["H", "4e", 0, 0.0706, 0.25], ["H", "8f", 0.0716, 0.2987, 0.4485], ["H", "8f", 0.109, 0.1534, 0.0022], ["H", "8f", 0.1149, 0.2505, 0.0426], ["H", "8f", 0.1485, 0.1034, 0.6905], ["H", "8f", 0.1912, 0.3709, 0.1854], ["H", "8f", 0.2045, 0.435, 0.7093], ["H", "8f", 0.2055, 0.4726, 0.5112], ["S", "4e", 0, 0.6021, 0.25], ["Cl", "4e", 0, 0.9315, 0.25], ["O", "4e", 0, 0.1316, 0.25], ["O", "8f", 0.0349, 0.3449, 0.9424], ["O", "8f", 0.1208, 0.4507, 0.8172], ["O", "8f", 0.1426, 0.28, 0.432], ["O", "8f", 0.1573, 0.1971, 0.1182], ["O", "8f", 0.218, 0.1239, 0.6693], ["O", "8f", 0.252, 0.4318, 0.6342]], "relaxed_in": "r²SCAN+rVV10", "before_relaxation": {"source": "a calculated one from the Materials Project", "space_group": "C2/c", "cell": {"a": 12.072, "b": 16.423, "c": 7.566, "beta": 126.26}, "sites": [["Al", "8f", 0.1806, 0.1718, 0.3986], ["H", "4e", 0, 0.0711, 0.25], ["H", "8f", 0.0714, 0.2981, 0.4442], ["H", "8f", 0.1022, 0.1569, 0.0014], ["H", "8f", 0.112, 0.2523, 0.0482], ["H", "8f", 0.1453, 0.1101, 0.6834], ["H", "8f", 0.1929, 0.3689, 0.1866], ["H", "8f", 0.1996, 0.4329, 0.699], ["H", "8f", 0.2045, 0.4699, 0.507], ["S", "4e", 0, 0.6021, 0.25], ["Cl", "4e", 0, 0.9219, 0.25], ["O", "4e", 0, 0.1308, 0.25], ["O", "8f", 0.0428, 0.3454, 0.9435], ["O", "8f", 0.1179, 0.4496, 0.8058], ["O", "8f", 0.1436, 0.2788, 0.4342], ["O", "8f", 0.1497, 0.1987, 0.1207], ["O", "8f", 0.2177, 0.1254, 0.6657], ["O", "8f", 0.2474, 0.4289, 0.6264]]}}, "notes_on_the_results": {"notes": ["Through its 6 O, Al shares an edge with 1 Al, and a corner with 1 Al (Al–O–Al 140°). Through its 4 O, S shares no corner. That count leaves out Cl.", "The strongest bonds, judged by their lengths, form chains, separate SO₄ groups and single Cl atoms, and the shortest contact between those is H–O at 1.61 Å. Between atoms other than H it is O–O at 2.60 Å.", "The formation energy is relative to fcc Al, H₂ molecules, orthorhombic S₈, Cl₂ molecules and O₂ molecules.", "The relaxed crystal is itself among the listed phases, one from the Materials Project, and the Materials Project or the COD lists a sample in its space group.", "No moments survive from a start with parallel spins.", "The band gap is direct, at Γ."]}, "run_times": {"relaxation_and_ground_state": ["The learned potential PET-MAD, first guess at the structure, which DFT may not use (64 atoms): 24 s on 4 vCPUs (Intel Xeon).", "r²SCAN+rVV10 single point (64 atoms, 3×3×3 k-mesh, spin-polarised): 14 s on 16 vCPUs (AMD EPYC).", "r²SCAN+rVV10 relaxation, 2 runs (64 atoms): 20 s (75 k-points, 2 steps) and 23 s (3×3×3 k-mesh, 9 steps) on 16 vCPUs (AMD EPYC).", "r²SCAN+rVV10 single point with band energies, 2 runs (64 atoms, 3×3×3 k-mesh): 12 s (bands at 5 k-points) and 24 s (bands at 34 k-points) on 16 vCPUs (AMD EPYC).", "Together these used 26 vCPU-minutes."]}}